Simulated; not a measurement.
{"formula": "Rb3AgU2Se6", "space_group": "C2/m", "property": "relaxed structure and formation energy", "method": {"name": "r²SCAN+rVV10", "program": "dft", "known_error": "On compounds of Pa to Cm in our tests, with or without rVV10, it missed over 50 measured formation enthalpies by 0.07 to 0.08 eV per atom and 147 volumes by 2.2% on average. Its competing phases and elements may have used any of our builds. Put on one zero, their energies agreed within 0.13 meV per atom in nine of ten, but about one magnetic run in fifty ended in another state."}, "notes": ["A learned potential took the relaxation's first steps, and DFT finished it. No distortion of lower symmetry was looked for, except any that an order of spins or orbitals brings, so the crystal may be unstable against one.", "The values with spin–orbit coupling rest on a further run, with no atom moved and the spins started along c. All the others leave it out. With Pa to Cm we haven't tested the coupling's effect on the formation energy against measurement, and it can differ much between functionals and between programs.", "The hull is built from a list of measured and predicted phases of these elements, in the same method. Most of those were relaxed by a learned potential and then loosely by DFT, which in a few left the potential's cell as it was.", "In our tests the cohesive energies of 22 transition metals missed by 0.4 eV per atom on average, and a compound carries its elements' errors in proportion.", "In our tests the cohesive energies of Th to Cm missed by up to 1 eV per atom.", "A label such as Rb1 counts that element's sites, in the structure's order.", "The formation energy is relative to bcc Rb, fcc Ag, α-U and trigonal Se.", "Our list of phases has no other structure of this formula, so none was compared.", "A partly filled 5f shell has several states in r²SCAN, and a calculation can end in one that is up to 0.1 eV per atom above the lowest, with another gap and another ranking of the magnetic orders.", "The moments on uranium are the spins alone, without the orbital moment, which opposes the spin and is usually as large or larger. The real moments on uranium, and their order, may be quite different, or they may vanish.", "Uranium has no stable isotope, so this crystal is radioactive.", "Its two gaps alone don't show whether spin–orbit coupling has inverted the bands.", "r²SCAN+rVV10 can give a metal moments that are too large, or that the real one lacks, and can choose the wrong order."], "caution": "Some of these results are doubtful; see the notes after them.", "values": {"formation_energy_eV_per_atom": -1.383, "energy_above_hull_meV_per_atom": 45, "cohesive_energy_eV_per_atom": 4.21, "band_gap_eV": 0.0, "states_at_fermi_level_per_eV_per_atom": 0.18, "unenhanced_sommerfeld_coefficient_mJ_per_K2_per_mol_of_atoms": 0.42, "density_g_per_cm3": 6.01, "volume_Å3_per_atom": 30.28, "magnetic_order": "ferromagnetic", "kind_of_order_is_decided_in_this_method": false, "net_moment_μB_per_formula_unit": 4.0, "formation_energy_with_spin_orbit_eV_per_atom": -1.385, "band_gap_with_spin_orbit_eV": 0.09, "dimensions_of_bonding": 3, "is_polar": false, "nearest_neighbours_Å": {"U–Se": 2.84, "Ag–Se": 2.95, "Rb–Se": 3.35}, "neighbours": {"Rb1": "6 Se (2 at 3.35 and 4 at 3.44 Å) [RbSe₆ octahedron, angles 75 to 105°]", "Rb2": "6 Se (2 at 3.38, 2 at 3.39 and 2 at 3.43 Å) [RbSe₆ octahedron, angles 74 to 108°]", "Ag": "6 Se (2 at 2.95 and 4 at 3.01 Å) [AgSe₆ octahedron, angles 85 to 95°]", "U": "6 Se (2 at 2.84 and 4 at 2.85 Å) [USe₆ octahedron, angles 84 to 93°]", "Se1": "2 U at 2.84 Å, 1 Ag at 2.95 Å and 3 Rb (1 at 3.35 and 2 at 3.39 Å)", "Se2": "2 U at 2.85 Å, 1 Ag at 3.01 Å and 3 Rb (1 at 3.38, 1 at 3.43 and 1 at 3.44 Å)"}, "shortest_distances_of_other_pairs_Å": {"Rb–Rb": 3.97}, "lowest_mixture_of_other_formulas": [{"formula": "Rb2USe3", "space_group": "C2/m", "share_of_atoms": 0.5, "formation_energy_eV_per_atom": -1.571, "structure_is_by_analogy": true}, {"formula": "RbAgUSe3", "space_group": "Cmcm", "share_of_atoms": 0.5, "formation_energy_eV_per_atom": -1.283, "structure_is_from": "the Materials Project"}], "energy_above_that_mixture_meV_per_atom": 45}, "structure": {"cell": {"a": 7.291, "b": 12.64, "c": 8.241, "beta": 106.87}, "sites": [["Rb", "2a", 0, 0, 0], ["Rb", "4g", 0, 0.3429, 0], ["Ag", "2d", 0, 0.5, 0.5], ["U", "4h", 0, 0.1674, 0.5], ["Se", "4i", 0.218, 0, 0.6943], ["Se", "8j", 0.2417, 0.3245, 0.7008]], "relaxed_in": "r²SCAN+rVV10", "before_relaxation": {"source": "a calculated one from the Alexandria database", "space_group": "C2/m", "cell": {"a": 7.365, "b": 12.78, "c": 8.33, "beta": 106.95}, "sites": [["Rb", "2a", 0, 0, 0], ["Rb", "4g", 0, 0.3415, 0], ["Ag", "2d", 0, 0.5, 0.5], ["U", "4h", 0, 0.1673, 0.5], ["Se", "4i", 0.2154, 0, 0.6925], ["Se", "8j", 0.2415, 0.3238, 0.6974]]}}, "notes_on_the_results": {"notes": ["The states at the Fermi level are averaged over about 0.1 eV. Its bands overlap so little that this average may be what gives it most of them, so they and the Sommerfeld coefficient are only rough.", "Through its 6 Se, Ag shares edges with 6 U. Through its 6 Se, U shares edges with 3 Ag and 3 U. That count leaves out Rb.", "The magnetic order is undecided, since the states that were compared may fill their orbitals differently.", "The gap depends on the magnetic order: on the k-points of the final runs in r²SCAN+rVV10, an order with opposed spins at +18.4 meV per U has a gap of about 0.4 eV, where the given order has none.", "Any gap is under 0.05 eV, as the valence and conduction bands touch or nearly do. r²SCAN puts the filled 5f levels of uranium too high and the empty ones too low, which can close a gap, and then makes its magnetic order unreliable.", "Its bands, in r²SCAN+rVV10, touch or overlap only slightly, and that functional can close a real gap."]}, "run_times": {"relaxation_and_ground_state": ["The learned potential PET-OMat, first guess at the structure, which DFT may not use (12 atoms): 10 s on 4 vCPUs (AMD EPYC).", "r²SCAN+rVV10 single point (12 atoms, 30 k-points, spin-polarised): 2.8 min on 4 vCPUs (Intel Xeon).", "r²SCAN+rVV10 single point, 3 runs (spin-polarised): from 48 s (12 atoms, 160 k-points, light settings) to 2.1 min (12 atoms, 240 k-points) on 16 vCPUs (Intel Xeon), summing to 4.4 min.", "r²SCAN+rVV10 single point, 2 runs (24 atoms, 64 k-points, spin-polarised): 3.9 to 4.8 min each on 32 vCPUs (Intel Xeon).", "r²SCAN+rVV10 relaxation, 3 runs (spin-polarised): from 1.9 min (12 atoms, 108 k-points, 2 steps) to 5.3 min (24 atoms, 32 k-points, 5 steps) on 16 vCPUs (Intel Xeon), summing to 10 min.", "r²SCAN+rVV10 relaxation (24 atoms, 32 k-points, spin-polarised, 5 steps): 8.5 min on 32 vCPUs (Intel Xeon).", "r²SCAN+rVV10 single point, 14 runs: from 14 s (12 atoms, 180 k-points, light settings) to 2.7 min (24 atoms, 90 k-points, spin-polarised, light settings) on 16 vCPUs, summing to 16 min.", "r²SCAN+rVV10 single point with band energies, 4 runs (12 atoms, 240 k-points, spin-polarised): from 55 s (bands at 55 k-points) to 4.8 min (bands at 217 k-points) on 16 vCPUs, summing to 9.4 min.", "r²SCAN+rVV10 single point with density of states (12 atoms, 4×4×4 k-mesh, 8×8×8 k-mesh for the density of states, spin-polarised): 2.5 min on 16 vCPUs (Intel Xeon).", "r²SCAN+rVV10+SOC single point with density of states (12 atoms, 4×4×4 k-mesh, 8×8×8 k-mesh for the density of states): 9.3 min on 16 vCPUs (Intel Xeon).", "r²SCAN+rVV10+SOC single point with band energies, 2 runs (12 atoms, 4×4×4 k-mesh): 64 s (bands at 18 k-points) and 68 s (with a search for the band edges over many further k-points) on 16 vCPUs (Intel Xeon).", "Together these used 24 vCPU-hours."]}}